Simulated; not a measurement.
{"material": "amorphous SiO₂/largely crystalline HfO₂ with an oxide layer of Pm", "family": "dipole layers between amorphous silica and largely crystalline hafnia", "design": {"dopant": "Pm", "codopant": null, "share": 50}, "added_cations_1e14_per_cm2": {"Pm": 7.26}, "method": "Learned potentials made this structure. NEP89 quenched the two films, and PET-MAD relaxed them, and then, with every mass set to 25 u, melted the middle of the stack at 5000 K, held it at 3200 K for 4.5 ps, cooled it to 1400 K in 9 ps and then to 100 K, and relaxed it. r²SCAN in our DFT code at 500 eV (PAW, Γ point, dipole correction) then relaxed it for up to 12 steps, towards 0.12 eV/Å. Atoms tagged 0 stayed where the potentials put them, and those tagged 2 moved as one body. The undoped stacks' and crystalline oxides' values were calculated beforehand in our DFT code, with the same PAW files. A threshold shift is the vacuum step of a blank, which is the same stack with a layer of HfO₂, less this stack's. The learned potential is poor for open 4f shells, so it melted La in place of Pm, and only the DFT relaxation tells the two apart. There Pm is trivalent, with its 4f electrons held in the core, so their levels are left out of the gap.", "check_against_measurements": "This method missed its check: for six elements, differences between mean shifts were 0.32 V off, where 0.25 was allowed and predicting no change gives 0.44. That supports a large change's direction, and not its size. The other quantities are unchecked. No measured shift was compared for Pm.", "limits": "There is no silicon channel, gate metal or fixed charge, and the layer was put at the interface by hand. The potentials have no explicit long-range electrostatics. PET-MAD's energies favour large dipoles more than r²SCAN's do, so it probably exaggerates differences between layers. The slab's free faces can set its gap. The melt's height is fixed by an assumed volume for each oxide, which the added thickness mostly repeats.", "note": "This is one small glass. Its step scatters from glass to glass by 0.6 to 1.2 V, depending on the layer, so only the mean of many is a prediction. A state's shares are as our DFT code divides it among the atoms, and another division would give other shares.", "caution": "Some of these results are doubtful; see the notes after them.", "zero_of_the_shifts": "The blank only adds HfO₂ to HfO₂, which should shift nothing, yet its vacuum step lies 0.26 ± 0.05 V from that of the stack with no layer, for an unknown cause. So the zero of these shifts is unsure by about that much, and those from the blank were mostly more negative than the measured ones.", "threshold_shift_of_all_cells_V": {"mean": -0.532, "standard_error": 0.08, "cells": 127, "mean_from_the_stack_with_no_layer": -0.267}, "r2SCAN": {"vacuum_step_hafnia_less_silica_eV": 0.311, "slab_gap_eV": 3.932, "highest_filled_state_shares": {"O": 0.95, "Si": 0.0, "Hf": 0.05, "Pm": 0.0}, "lowest_empty_state_shares": {"O": 0.66, "Si": 0.25, "Hf": 0.0, "Pm": 0.09}, "threshold_shift_V": -1.728, "largest_force_left_eV_per_angstrom": 0.095, "dopants": {"Pm": {"effective_coordination_number": 5.56, "oxygen_bond_angstrom": 2.397, "share_of_its_oxygens_on_Si": 0.67, "share_of_its_oxygens_on_Hf": 0.4}}, "Si_O_Si_bridges": 39, "oxygens_on_one_Si": 18, "O_O_bonds": 0}, "structure_from_the_learned_potentials": {"cell_angstrom": [10.5, 10.5, 30.0], "elements": "O O O O O O Si O O O O O Si Si O O Si O O Si O O Si Si O O O Si O Si Si O O O O O Si O O O Si O O Si Si Si O Si Si Si Si Si O O Si Si O O O O O Si O O Si O O O O O O O Hf O Hf Hf O Hf Hf Hf O Hf O O O O O O O Hf Hf O Hf Hf O O O O Hf O O O Hf O O O O Hf O O O O O Hf O O O Hf Hf Hf O Hf O O O Hf Hf O O O O O O O O O O Hf Hf O O O Hf O Pm Pm O O O O O Pm O O Pm O Pm Pm O O Pm O Pm O", "tags": "11011101000011110100001111110101011001101010001011111001111110011000000121112121222212212121211121221121211211122111211112222122112212222121112211111111111111111111", "positions_angstrom": [[10.371, 4.688, 18.878], [3.477, 8.127, 11.72], [5.738, 10.232, 6.611], [5.212, 5.9, 16.906], [3.018, 5.564, 11.179], [4.997, 2.273, 10.026], [6.43, 6.566, 7.84], [7.996, 6.184, 11.648], [1.25, 0.537, 7.724], [0.655, 1.933, 5.604], [3.642, 8.702, 7.05], [6.142, 5.999, 9.361], [6.432, 1.047, 13.434], [3.974, 6.839, 10.899], [10.058, 1.394, 9.464], [5.636, 0.555, 16.859], [0.728, 7.141, 8.24], [2.272, 1.886, 9.777], [9.621, 7.134, 5.694], [8.644, 1.46, 8.579], [10.139, 5.967, 7.998], [3.02, 0.403, 5.931], [6.643, 5.714, 10.915], [1.009, 8.822, 13.716], [0.655, 7.808, 12.457], [6.759, 1.661, 11.934], [9.295, 8.916, 11.008], [2.295, 4.581, 12.264], [0.461, 9.756, 5.499], [6.768, 9.824, 16.957], [0.999, 1.764, 8.761], [5.399, 6.522, 11.612], [2.16, 6.698, 7.588], [0.818, 7.363, 9.847], [6.537, 4.108, 11.116], [4.944, 6.432, 7.125], [1.363, 0.512, 6.108], [7.641, 2.366, 9.503], [10.23, 9.801, 13.883], [7.773, 0.113, 8.353], [3.803, 1.227, 9.821], [8.379, 9.39, 6.182], [4.303, 3.531, 15.239], [7.14, 9.61, 7.239], [4.124, 10.233, 6.989], [3.674, 7.267, 7.76], [3.302, 3.312, 12.678], [10.28, 2.947, 6.589], [0.292, 8.441, 10.945], [5.528, 7.169, 15.948], [2.816, 9.551, 11.663], [6.495, 2.571, 10.641], [1.734, 5.264, 13.615], [0.056, 8.493, 7.645], [9.87, 8.713, 6.192], [3.734, 2.529, 14.124], [0.979, 3.877, 11.615], [1.413, 9.687, 10.817], [10.024, 2.572, 13.588], [8.145, 9.632, 16.145], [2.29, 9.813, 13.193], [9.252, 5.818, 6.642], [8.962, 2.128, 7.127], [4.186, 7.492, 15.121], [8.222, 6.042, 15.536], [9.746, 4.379, 5.998], [3.961, 7.389, 9.355], [6.796, 8.162, 7.903], [7.65, 5.815, 7.047], [4.055, 0.388, 8.482], [0.745, 3.134, 7.904], [3.734, 0.271, 11.148], [5.14, 6.795, 22.971], [1.463, 0.053, 16.866], [5.056, 0.621, 19.132], [8.609, 5.814, 19.136], [5.139, 2.911, 24.444], [6.912, 8.453, 20.394], [3.389, 4.207, 24.074], [1.628, 0.534, 18.902], [1.64, 2.911, 24.447], [6.891, 9.458, 24.072], [10.39, 0.428, 22.686], [6.889, 2.957, 22.49], [6.697, 1.896, 18.951], [5.142, 8.163, 24.442], [5.139, 0.103, 24.496], [5.118, 4.357, 20.519], [3.388, 2.956, 22.489], [1.636, 5.826, 19.125], [3.39, 9.457, 24.072], [8.576, 9.66, 20.585], [6.887, 4.207, 24.074], [10.428, 3.262, 20.374], [7.038, 9.854, 18.591], [1.66, 4.356, 20.633], [3.39, 0.429, 22.682], [8.588, 4.361, 20.607], [8.638, 6.793, 22.972], [10.393, 8.208, 22.486], [1.642, 9.607, 20.369], [8.643, 1.859, 20.779], [10.39, 9.455, 24.073], [1.69, 1.815, 20.796], [3.391, 5.68, 22.685], [8.641, 6.374, 17.047], [5.04, 1.809, 20.842], [1.639, 6.793, 22.97], [1.39, 6.292, 17.121], [8.135, 4.478, 15.174], [10.307, 7.224, 18.952], [8.64, 8.162, 24.443], [8.639, 0.104, 24.501], [6.854, 3.278, 20.396], [3.327, 4.604, 18.705], [5.178, 9.607, 20.477], [10.391, 2.955, 22.492], [8.701, 0.757, 19.077], [10.324, 8.572, 20.416], [3.334, 3.196, 20.33], [3.388, 1.813, 18.786], [5.141, 1.544, 22.972], [3.391, 8.206, 22.488], [1.639, 5.353, 24.497], [5.139, 5.353, 24.499], [5.106, 5.833, 19.076], [1.64, 1.543, 22.974], [8.641, 2.912, 24.447], [6.856, 7.061, 18.979], [6.913, 4.524, 18.644], [8.636, 5.353, 24.5], [6.888, 5.679, 22.684], [0.002, 1.862, 18.901], [6.893, 8.208, 22.487], [1.639, 8.161, 24.441], [6.892, 0.431, 22.684], [1.641, 0.102, 24.5], [3.402, 8.45, 20.311], [10.389, 4.207, 24.076], [3.483, 9.81, 18.539], [5.104, 7.077, 20.829], [8.632, 7.084, 20.841], [8.642, 1.544, 22.975], [10.387, 5.679, 22.686], [2.901, 5.604, 15.709], [3.378, 9.886, 15.967], [2.381, 1.712, 14.479], [7.34, 1.719, 14.588], [4.851, 1.379, 13.774], [5.748, 8.571, 16.732], [9.333, 6.744, 14.543], [6.58, 3.005, 16.587], [10.212, 9.845, 18.679], [6.852, 6.855, 15.04], [9.555, 1.137, 15.431], [6.635, 9.957, 13.338], [10.368, 8.136, 16.816], [1.108, 1.656, 12.447], [8.448, 1.7, 17.222], [1.549, 8.203, 15.072], [9.707, 4.775, 13.104], [1.659, 7.101, 20.803], [8.153, 8.376, 12.992], [3.432, 7.105, 18.861]]}, "structure_after_r2SCAN": {"cell_angstrom": [10.5, 10.5, 30.0], "elements": "O O O O O O Si O O O O O Si Si O O Si O O Si O O Si Si O O O Si O Si Si O O O O O Si O O O Si O O Si Si Si O Si Si Si Si Si O O Si Si O O O O O Si O O Si O O O O O O O Hf O Hf Hf O Hf Hf Hf O Hf O O O O O O O Hf Hf O Hf Hf O O O O Hf O O O Hf O O O O Hf O O O O O Hf O O O Hf Hf Hf O Hf O O O Hf Hf O O O O O O O O O O Hf Hf O O O Hf O Pm Pm O O O O O Pm O O Pm O Pm Pm O O Pm O Pm O", "tags": "11011101000011110100001111110101011001101010001011111001111110011000000121112121222212212121211121221121211211122111211112222122112212222121112211111111111111111111", "positions_angstrom": [[9.718, 5.09, 18.416], [3.329, 8.241, 11.674], [5.738, 10.232, 6.611], [4.701, 6.321, 16.49], [2.759, 5.714, 11.132], [4.975, 2.345, 9.946], [6.43, 6.566, 7.84], [7.844, 6.312, 11.651], [1.25, 0.537, 7.724], [0.655, 1.933, 5.604], [3.642, 8.702, 7.05], [6.142, 5.999, 9.361], [6.324, 1.213, 13.138], [3.815, 6.912, 10.91], [10.049, 1.405, 9.463], [5.128, 0.954, 16.307], [0.728, 7.141, 8.24], [2.269, 1.949, 9.749], [9.621, 7.134, 5.694], [8.644, 1.46, 8.579], [10.139, 5.967, 7.998], [3.02, 0.403, 5.931], [6.524, 5.743, 10.934], [0.628, 9.186, 13.488], [0.371, 8.04, 12.341], [6.913, 1.607, 11.639], [9.139, 8.98, 10.665], [1.924, 4.774, 12.155], [0.461, 9.756, 5.499], [6.215, 10.187, 16.473], [0.999, 1.764, 8.761], [5.22, 6.485, 11.593], [2.16, 6.698, 7.588], [0.776, 7.368, 9.835], [6.516, 4.13, 11.109], [4.944, 6.432, 7.125], [1.363, 0.512, 6.108], [7.621, 2.49, 9.326], [9.869, 10.214, 13.424], [7.773, 0.113, 8.353], [3.791, 1.278, 9.793], [8.379, 9.39, 6.182], [4.094, 3.791, 14.957], [7.14, 9.61, 7.239], [4.124, 10.233, 6.989], [3.674, 7.267, 7.76], [2.875, 3.464, 12.533], [10.28, 2.947, 6.589], [0.149, 8.552, 10.762], [4.949, 7.534, 15.432], [2.65, 9.659, 11.53], [6.5, 2.638, 10.494], [1.379, 5.446, 13.526], [0.056, 8.493, 7.645], [9.87, 8.713, 6.192], [3.627, 2.731, 13.855], [0.608, 4.069, 11.513], [1.309, 9.75, 10.587], [9.977, 2.868, 13.753], [7.676, 9.92, 15.824], [1.99, 10.044, 12.981], [9.252, 5.818, 6.642], [8.962, 2.128, 7.127], [3.544, 7.673, 14.683], [7.658, 6.432, 15.119], [9.746, 4.379, 5.998], [3.961, 7.389, 9.355], [6.796, 8.162, 7.903], [7.65, 5.815, 7.047], [4.055, 0.388, 8.482], [0.745, 3.134, 7.904], [3.69, 0.297, 11.077], [4.504, 7.301, 22.493], [0.825, 0.67, 16.42], [4.457, 1.071, 18.655], [7.976, 6.228, 18.712], [4.503, 3.417, 23.966], [6.28, 8.911, 19.925], [2.753, 4.713, 23.596], [1.017, 1.014, 18.44], [1.004, 3.418, 23.969], [6.255, 9.964, 23.594], [9.754, 0.934, 22.208], [6.253, 3.463, 22.012], [6.092, 2.314, 18.45], [4.506, 8.669, 23.964], [4.503, 0.609, 24.018], [4.488, 4.824, 20.024], [2.752, 3.462, 22.011], [0.99, 6.266, 18.64], [2.754, 9.964, 23.594], [7.956, 10.111, 20.135], [6.251, 4.713, 23.596], [9.8, 3.711, 19.915], [6.381, 10.251, 18.126], [1.056, 4.822, 20.124], [2.754, 0.935, 22.204], [7.951, 4.823, 20.19], [8.002, 7.299, 22.494], [9.757, 8.714, 22.008], [1.029, 10.074, 19.879], [7.996, 2.328, 20.311], [9.754, 9.961, 23.595], [1.085, 2.301, 20.325], [2.755, 6.186, 22.207], [8.007, 6.787, 16.639], [4.431, 2.285, 20.345], [1.003, 7.299, 22.492], [0.77, 6.594, 16.635], [7.687, 4.859, 14.786], [9.718, 7.606, 18.513], [8.004, 8.668, 23.965], [8.003, 0.61, 24.023], [6.233, 3.712, 19.908], [2.71, 5.033, 18.121], [4.543, 10.084, 20.007], [9.754, 3.461, 22.014], [8.089, 1.15, 18.657], [9.717, 9.015, 19.934], [2.72, 3.656, 19.839], [2.775, 2.248, 18.318], [4.505, 2.05, 22.493], [2.755, 8.712, 22.009], [1.003, 5.859, 24.019], [4.503, 5.859, 24.021], [4.509, 6.292, 18.616], [1.004, 2.049, 22.496], [8.005, 3.419, 23.969], [6.229, 7.492, 18.533], [6.339, 4.925, 18.172], [8.0, 5.859, 24.022], [6.252, 6.185, 22.206], [-0.623, 2.26, 18.501], [6.257, 8.714, 22.008], [1.003, 8.668, 23.963], [6.256, 0.937, 22.206], [1.004, 0.609, 24.021], [2.775, 8.901, 19.835], [9.753, 4.713, 23.598], [2.883, 10.24, 18.031], [4.47, 7.559, 20.347], [8.008, 7.563, 20.361], [8.006, 2.051, 22.497], [9.751, 6.186, 22.208], [2.53, 5.769, 15.606], [2.79, 10.246, 15.684], [2.436, 1.728, 14.308], [7.154, 1.97, 14.281], [4.807, 1.837, 13.201], [5.153, 8.98, 16.145], [8.866, 7.16, 14.246], [6.244, 3.294, 16.14], [9.582, 10.224, 18.173], [6.302, 7.192, 14.56], [9.236, 1.306, 15.268], [6.387, 10.107, 13.141], [9.717, 8.399, 16.425], [0.913, 1.912, 12.493], [7.95, 2.047, 16.834], [0.998, 8.76, 14.958], [9.492, 5.0, 13.122], [1.036, 7.582, 20.322], [7.944, 8.622, 12.608], [2.81, 7.536, 18.378]]}, "notes_on_the_results": {"known_limit": "Where our DFT code holds a lanthanide's 4f shell in the core, it uses pslibrary's PAW files with an added f projector. That projector was set by agreement with VASP, so a repeat in VASP isn't wholly independent. "}, "run_times": ["melt and quench of 2 cells with the learned potential PET-MAD, 64 runs (164 atoms): 2,072 to 5,028 s each on 4 vCPUs (AMD EPYC, Intel Xeon).", "r²SCAN relaxation in our DFT code, 128 runs (164 atoms): 156 to 1,005 s each on 16 vCPUs (AMD EPYC, Intel Xeon).", "HSE06 single point in our DFT code, 4 runs (164 atoms): 430 to 716 s each on 16 vCPUs (AMD EPYC, Intel Xeon)."]}